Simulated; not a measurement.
{"formula": "YMgFe2O6", "space_group": "P1", "property": "orbital make-up of the electronic states", "method": {"name": "r²SCAN+U (U = 2.5 eV on Fe), with Löwdin's projections of the states", "program": "our DFT code", "known_error": "In our tests on eleven compounds of Cr to Ni, VASP's U, which acts on other orbitals than our DFT code's, gave the d states 1 to 9 points more of the valence edge, in one made the lowest empty state another band's, and moved the d states' centre up by up to 0.4 eV and the anion's p down by up to 0.6 in the five where those were compared, while another choice of orbitals often changes a share by 10 to 60% of itself."}, "notes": ["Our DFT code projects the states on free atoms' orbitals, made orthogonal by Löwdin's method, and our own script averages over energy, so counts and shares are approximate.", "A shell's centre is the mean energy of the middle 80% of its filled states, over all its element's atoms, and its marks are the means around their 10% and 90% points. Its count includes its share of the bonds, so a formally empty shell has one too.", "What a shell has below the lowest energy that is counted, as in the 2s bands of N, O and F, is left out, so its count can be short.", "Energies are from the valence-band top, and states are counted down to −12 eV. A shell may have gaps between its marks, so its centre is a mean and needn't be a level. Weight in a distant band can pull a mark far out, and the centre too.", "The U lowers the filled states of the shell that it acts on and raises the empty ones, so these figures depend on its size.", "The shares of the highest filled and the lowest empty state are means over any states that are degenerate with them. Those within 0.3 eV can differ, since a flatter band nearby can outweigh that state.", "The rest of the states lies in shells that aren't named, such as most elements' outer s, or in no orbital, as between the atoms. Most metals' empty p shells aren't projected on, so their neighbours' counts and shares take in part of that weight.", "The d shell of Y is wide enough to take in part of the neighbours' states, so its weight in the filled states can be too high.", "The remaining notes are on the crystal's structure and ground state.", "In our tests on oxides, the gap in r²SCAN with a U missed measured ones by 0.5 eV on average, and was about as often too wide as too narrow.", "r²SCAN+U can choose the wrong magnetic order, or give one to a crystal that really has none."], "caution": "The crystal's structure or ground state is in some doubt; see the notes after the results.", "values": {"filled_shells": {"Y 4d": {"electrons_per_atom": 1.2, "centre_eV": -3.41, "lower_mark_eV": -5.8, "upper_mark_eV": -1.5}, "Fe 3d": {"electrons_per_atom": 5.7, "centre_eV": -5.77, "lower_mark_eV": -7.2, "upper_mark_eV": -2.0}, "O 2p": {"electrons_per_atom": 5.1, "centre_eV": -2.82, "lower_mark_eV": -5.6, "upper_mark_eV": -1.0}}, "shares_within_0.3_eV_of_the_valence_band_top_percent": {"O 2p": 74, "Fe 3d": 21, "Y 4d": 1, "the rest": 4}, "shares_within_0.3_eV_of_the_conduction_band_bottom_percent": {"O 2p": 57, "Fe 3d": 36, "Y 4d": 1, "the rest": 6}, "shares_of_the_highest_filled_state_percent": {"O 2p": 75, "Fe 3d": 21, "Y 4d": 1, "the rest": 4}, "shares_of_the_lowest_empty_state_percent": {"O 2p": 55, "Fe 3d": 37, "Y 4d": 1, "the rest": 7}}, "structure": {"cell": {"a": 5.161, "b": 5.55, "c": 7.369, "alpha": 88.8, "beta": 89.18, "gamma": 89.66}, "sites": [["Y", "1a", 0, 0, 0], ["Y", "1a", 0.5004, 0.3354, 0.4952], ["Mg", "1a", 0.4691, 0.4755, 0.9808], ["Mg", "1a", 0.9699, 0.8554, 0.4657], ["Fe", "1a", 0.484, 0.9091, 0.2484], ["Fe", "1a", 0.4872, 0.8931, 0.7437], ["Fe", "1a", 0.9845, 0.4334, 0.2452], ["Fe", "1a", 0.9886, 0.4416, 0.7528], ["O", "1a", 0.085, 0.4747, 0.5125], ["O", "1a", 0.1619, 0.7434, 0.2073], ["O", "1a", 0.1937, 0.7209, 0.8239], ["O", "1a", 0.2724, 0.2394, 0.8069], ["O", "1a", 0.3014, 0.246, 0.1893], ["O", "1a", 0.3493, 0.9484, 0.5106], ["O", "1a", 0.5877, 0.8663, 0.9908], ["O", "1a", 0.6677, 0.5765, 0.7044], ["O", "1a", 0.6819, 0.6269, 0.3197], ["O", "1a", 0.7794, 0.066, 0.6825], ["O", "1a", 0.794, 0.116, 0.3027], ["O", "1a", 0.8547, 0.3884, 0.9913]], "relaxed_in": "r²SCAN+U (U = 2.5 eV on Fe)", "starting_structure": "a guess, made by putting other elements into a known structure and scaling its cell"}, "ground_state": {"method": "r²SCAN+U", "program": "our DFT code", "energy_above_hull_meV_per_atom": 83, "magnetic_order": "ferrimagnetic"}, "notes_on_the_results": {"notes": ["The remaining notes are on the crystal's structure and ground state.", "The crystal's relaxation began in space group Pmn2_1 with 20 atoms in the primitive cell, and didn't keep that symmetry.", "Its opposed Fe moments are equal, as in an antiferromagnet, and it counts as ferrimagnetic only because no symmetry relates their sites.", "Against the structure on which the magnetic orders were first compared, the lowest one's relaxation strains the crystal by up to 2.5% and shifts atoms by up to 0.28 Å.", "The electrons with a U may settle in several states, and this is the lowest that a search found in this cell."]}, "run_times": {"this_property": ["Our DFT code, r²SCAN+U single point with density of states (20 atoms, 144 k-points, 880-point k-mesh for the density of states, spin-polarised): 2.8 min on 16 vCPUs (AMD EPYC)."]}}